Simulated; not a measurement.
{"formula": "RbAcPtO3", "space_group": "C2/m", "property": "band gap", "method": {"name": "HSE06, without phonons or spin–orbit coupling, but for the values that name the coupling", "program": "dft", "known_error": "We have no test on such crystals, and in our tests on nine compounds of Pd, Pt or Ir without moments, none an oxide, fluoride or chloride, HSE06 missed the measured gap by 0.3 eV on average, either way."}, "notes": ["HSE06's band edges were sought on its k-mesh, at points where the ground state's bands lie at or near their edges, and where its own levels pointed to a narrower gap. So a place that symmetry doesn't fix is usually taken from those bands, and is only rough.", "The change that spin–orbit coupling makes to the gap is from HSE06 made self-consistent with it.", "Coordinates of k are in the reciprocal axes of the conventional cell."], "structure": {"cell": {"a": 13.886, "b": 4.037, "c": 8.025, "beta": 106.34}, "sites": [["Rb", "4i", 0.1371, 0, 0.0619], ["Pt", "4i", 0.4925, 0, 0.7197], ["Ac", "4i", 0.1508, 0, 0.5856], ["O", "4i", 0.0073, 0, 0.3124], ["O", "4i", 0.3365, 0, 0.6328], ["O", "4i", 0.3529, 0, 0.217]], "relaxed_in": "r²SCAN", "starting_structure": "a calculated one from the Alexandria database"}, "values": {"band_gap_eV": 2.04, "gap_type": "indirect", "valence_top_at": "near k = (0.08, 0.49, 0)", "conduction_bottom_at": "zone-boundary point k = (1, 0, 0)", "least_direct_gap_eV": 2.77, "least_direct_gap_at": "zone-boundary point k = (1, 0, 0)", "band_gap_with_spin_orbit_eV": 2.13, "least_direct_gap_with_spin_orbit_eV": 2.7}, "ground_state": {"method": "r²SCAN", "program": "dft", "energy_above_hull_meV_per_atom": 26, "band_gap_eV": 0.73, "band_gap_with_spin_orbit_eV": 0.8, "magnetic_order": "none"}, "run_times": {"this_property": ["HSE06 single point with band energies (12 atoms, 80 k-points, bands at 5 k-points): 29 s on 32 vCPUs (Intel Xeon).", "HSE06 single point with band energies (12 atoms, 16 k-points, bands at 1 k-point): 18 s on 16 vCPUs (Intel Xeon).", "HSE06+SOC single point with band energies (12 atoms, 16 k-points, bands at 1 k-point): 3.5 min on 32 vCPUs (Intel Xeon).", "Together these used 2.2 vCPU-hours."]}}